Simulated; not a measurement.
{"formula": "NaCuNiF6", "space_group": "P-31c", "property": "magnetic ordering temperature, exchange couplings and magnons", "method": {"name": "r²SCAN+U (U = 3 eV on Cu and 2.4 eV on Ni) fit to collinear orders' energies, with a classical Monte Carlo", "program": "The DFT code and UppASD 6.0.2", "known_error": "On oxides and fluorides with a U it was mostly too low, and came within a quarter of the measured ordering temperature for 7 of 9 in our first test but only 1 of 11 in a second, where it gave 0.1 to 2 times the measured one, and it was far too high for a ferromagnetic iodide."}, "notes": ["These values belong to the calculated collinear order, which may well not be the real one, and another order would have others.", "The couplings are from the energies of collinear orders, with the relaxed crystal held. 15 runs were made, in cells of up to 36 atoms. The k-meshes have 24 to 48 points.", "The Curie–Weiss temperature is much rougher than an ordering temperature, and can have the wrong sign where couplings compete.", "With the same couplings, quantum spins S would have mean-field and Curie–Weiss temperatures (S + 1)/S times as large as these classical ones.", "With a U the couplings and magnons may still be too strong. Classical spins order too low, which can hide that in the temperature.", "The remaining notes are on the crystal's structure and ground state.", "In our tests on five chlorides and bromides, the gap in r²SCAN with a U was up to 1.5 eV too narrow. We have tested no fluoride, whose gap may be several eV too narrow.", "r²SCAN+U can choose the wrong magnetic order, or give one to a crystal that really has none.", "Where Cu is beyond divalent, the gap and the moments can be false: r²SCAN with a U gave both to LaCuO₃, whose films are paramagnetic metals (Wang et al., arXiv:2504.07369, 2025)."], "caution": "The crystal's structure or ground state is in some doubt; see the notes after the results.", "structure": {"cell": {"a": 5.111, "c": 9.74}, "sites": [["Na", "2b", 0, 0, 0], ["Cu", "2c", "1/3", "2/3", 0.25], ["Ni", "2d", "2/3", "1/3", 0.25], ["F", "12i", 0.0161, 0.3677, 0.1421]], "relaxed_in": "r²SCAN+U (U = 3 eV on Cu and 2.4 eV on Ni)", "starting_structure": "a calculated one from the Alexandria database"}, "values": {"neel_temperature_K": null}, "ground_state": {"method": "r²SCAN+U", "program": "dft", "energy_above_hull_meV_per_atom": 0, "magnetic_order": "antiferromagnetic", "kind_of_order_is_decided_in_this_method": false}, "notes_on_the_results": {"notes": ["Without a U, this fit gave KCuF₃ five times its measured temperature, so with spins on Cu none of the figures below is given as a value.", "They are fitted to E = −Σ J e·e over pairs of unit vectors, so a positive J favours parallel spins. There are 8 couplings, out to 7.1 Å, which take in those of longer bonds. The fit has no separate term for one bond within that reach, at 7.06 Å, so its coupling is either missing or taken in by others. The fit misses the energies by 0.01 meV per spin, where those energies span 3.5 meV per spin. The spins are Cu 2.0 and Ni 2.0 μB, by the orders' net moments.", "The chief couplings in meV, each with the first atom's number of such neighbours and how their spins lie: Cu–Ni +1.16 (3 at 2.95 Å, parallel), +0.01 (2 at 4.87 Å, opposed), −0.12 (3 at 5.90 Å, parallel), −0.07 (6 at 7.06 Å, opposed); Cu–Cu +0.12 (6 at 5.11 Å, parallel), +0.05 (6 at 5.69 Å, opposed); Ni–Ni +0.01 (6 at 5.11 Å, parallel), 0.00 (6 at 5.69 Å, opposed).", "All of one atom's couplings add up to: Cu +4.00, Ni +3.61 meV. In such a sum each counts as positive where it favours this order. In the model, parallel spins lie 0.28 meV per spin above this order, with the structure held.", "In the model this order is stable against every small turn, so no spiral, canting or other order lies lower.", "In a classical Monte Carlo (UppASD) it orders at 8.4 K, against 15 K in mean field. The Curie–Weiss temperature is +13 K for these classical spins.", "Magnons, by UppASD's linear spin-wave theory without anisotropy: their band is 6.5 meV wide, and long waves travel at 0.35 km/s in the fastest direction and 0.20 in the slowest.", "The remaining notes are on the crystal's structure and ground state.", "The magnetic order is undecided, since the lowest states are too close to rank with confidence."]}, "run_times": {"this_property": ["r²SCAN+U single point, 6 runs (18 atoms, 48 k-points, spin-polarised): 10 to 16 s each on 4 vCPUs (Intel Xeon), summing to 83 s.", "r²SCAN+U single point, 9 runs (36 atoms, 24 k-points, spin-polarised): 10 to 46 s each on 16 vCPUs, summing to 3.1 min.", "UppASD, classical Heisenberg Monte Carlo temperature scan with the model's ground state and spin waves (4 spins and 52 couplings per cell, supercells of some thousands of spins): 17 s on 16 vCPUs (Intel Xeon).", "Together these used 60 vCPU-minutes."]}}